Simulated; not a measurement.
{"formula": "Cd(NO3)2·4H2O", "space_group": "Fdd2", "property": "electric field gradients and quadrupole couplings", "method": {"name": "r²SCAN+rVV10", "program": "dft", "known_error": "In our tests on 74 crystals, 83 quadrupole couplings of various elements lay typically 10% from the measured ones, and within 25% four times in five, though small ones can be far off."}, "notes": ["The gradients are for atoms at rest. Vzz is the tensor's principal value of largest size. A coupling is the size of eQVzz/h, for the isotope's tabulated quadrupole moment Q (Stone, IAEA, INDC(NDS)-0833, 2021). A site's number counts its element's sites in the structure's order.", "Our tests had no ²H, and no ¹⁴N in a molecule. Where water or a CH₃, NH₃ or NH₄ group turns, a measured coupling is an average, and can be far smaller.", "The remaining notes are on the crystal's structure and ground state.", "In a crystal of molecules, the gap in r²SCAN+rVV10 was typically 35 to 45% narrower than by G₀W₀ in our tests."], "caution": "Some of these results are doubtful; see the notes after them.", "structure": {"cell": {"a": 5.696, "b": 25.189, "c": 10.63}, "sites": [["N", "16b", 0.091, 0.1622, 0], ["H", "16b", 0.0102, 0.1909, 0.6962], ["H", "16b", 0.0405, 0.2486, 0.2182], ["H", "16b", 0.1, 0.2998, 0.8762], ["H", "16b", 0.108, 0.1633, 0.3394], ["Cd", "8a", 0, 0, 0.2534], ["O", "16b", 0.0109, 0.2754, 0.1534], ["O", "16b", -0.0002, 0.3791, 0.2542], ["O", "16b", 0.0645, 0.2009, 0.3475], ["O", "16b", 0.0958, 0.3434, 0.5623], ["O", "16b", 0.1115, 0.2035, 0.9335]], "relaxed_in": "r²SCAN+rVV10", "starting_structure": "a calculated one from the Materials Project"}, "values": {"sites": {"N": {"Vzz_1e21_V_per_m2": -0.39, "asymmetry": 0.93, "Vzz_axis": "at 77° to its shortest bond (to O)", "isotope": "14N", "quadrupole_coupling_size_MHz": 0.193, "highest_NQR_line_MHz": 0.189}, "H1": {"Vzz_1e21_V_per_m2": 3.87, "asymmetry": 0.11, "isotope": "2H", "quadrupole_coupling_size_MHz": 0.268, "highest_NQR_line_MHz": 0.208}, "H2": {"Vzz_1e21_V_per_m2": 3.49, "asymmetry": 0.13, "isotope": "2H", "quadrupole_coupling_size_MHz": 0.241, "highest_NQR_line_MHz": 0.189}, "H3": {"Vzz_1e21_V_per_m2": 3.23, "asymmetry": 0.11, "isotope": "2H", "quadrupole_coupling_size_MHz": 0.223, "highest_NQR_line_MHz": 0.174}, "H4": {"Vzz_1e21_V_per_m2": 3.38, "asymmetry": 0.11, "isotope": "2H", "quadrupole_coupling_size_MHz": 0.234, "highest_NQR_line_MHz": 0.182}, "Cd": {"Vzz_1e21_V_per_m2": 8.1, "asymmetry": 0.11}, "O1": {"Vzz_1e21_V_per_m2": -14.1, "asymmetry": 0.72, "isotope": "17O", "quadrupole_coupling_size_MHz": 8.74, "highest_NQR_line_MHz": 2.42}, "O2": {"Vzz_1e21_V_per_m2": 21.1, "asymmetry": 0.97, "isotope": "17O", "quadrupole_coupling_size_MHz": 13.1, "highest_NQR_line_MHz": 3.48}, "O3": {"Vzz_1e21_V_per_m2": -11.5, "asymmetry": 0.84, "isotope": "17O", "quadrupole_coupling_size_MHz": 7.13, "highest_NQR_line_MHz": 1.93}, "O4": {"Vzz_1e21_V_per_m2": 21.4, "asymmetry": 0.67, "isotope": "17O", "quadrupole_coupling_size_MHz": 13.2, "highest_NQR_line_MHz": 3.7}, "O5": {"Vzz_1e21_V_per_m2": 21.3, "asymmetry": 0.56, "isotope": "17O", "quadrupole_coupling_size_MHz": 13.2, "highest_NQR_line_MHz": 3.75}}}, "ground_state": {"method": "r²SCAN+rVV10", "program": "dft", "energy_above_hull_meV_per_atom": 0, "magnetic_order": "none"}, "notes_on_the_results": {"notes": ["By Löwdin's projections, N's p orbital along the axis of Vzz holds 1.14 electrons, and the two across it 0.99 each on average. These counts move charge from anions to cations, so they compare only between sites with like neighbours, and to about 0.03 electron. In our tests an imbalance of under 0.2 electron followed the gradient poorly.", "Where the asymmetry is near 1, Vzz's sign and axis say little."]}, "run_times": {"this_property": ["r²SCAN+rVV10 single point with electric field gradients (42 atoms, 120 k-points): 22 s on 16 vCPUs (AMD EPYC).", "r²SCAN+rVV10 single point (42 atoms, 120 k-points): 32 s on 16 vCPUs (AMD EPYC).", "Together these used 14 vCPU-minutes."]}}